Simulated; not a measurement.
{"formula": "Ta2NbAu", "space_group": "P4/mmm", "property": "Mössbauer parameters", "of": {"nucleus": "197Au"}, "method": {"name": "r²SCAN", "program": "dft", "known_error": "Those of linear gold(I) were 11 to 38% too small, and those of square-planar gold(III) up to 1.9 mm/s off, most of all where the measured one is near zero."}, "notes": ["Spin–orbit coupling is left out, which can move the gradients at and beside Ta and Au. In our tests it moved some heavy elements' by next to nothing, and Bi's in Bi₂Se₃ by over half.", "The line was fitted to shifts from −1.47 to +2.45 mm/s, so one outside that range may be further off."], "values": {"sites": {"Au": {"isomer_shift_mm_per_s": null, "quadrupole_splitting_mm_per_s": -2.08, "Vzz_1e21_V_per_m2": -19.6, "asymmetry": 0, "Vzz_axis": "along c (towards a neighbouring Nb)"}}}, "structure": {"cell": {"a": 3.374, "c": 6.236}, "sites": [["Ta", "2g", 0, 0, 0.2398], ["Nb", "1c", 0.5, 0.5, 0], ["Au", "1d", 0.5, 0.5, 0.5]], "relaxed_in": "r²SCAN", "starting_structure": "a calculated one from the Alexandria database"}, "ground_state": {"method": "r²SCAN", "program": "dft", "energy_above_hull_meV_per_atom": 67, "magnetic_order": "none"}, "notes_on_the_results": {"notes": ["The parameters are for atoms at rest. Velocities are for the γ ray of 77.3 keV. The splitting has the sign of eQVzz, for the ground level's tabulated quadrupole moment Q of +547 mb (Stone, IAEA, INDC(NDS)-0833, 2021).", "At Au the isomer shift comes out as +4.90 mm/s.", "By Löwdin's projections in the DFT code, Au's d orbitals hold 9.47 electrons, and dxy + dx²−y² − (dxz + dyz)/2 − dz² is +0.04, with z along the axis of Vzz. These counts move charge from anions to cations, so they compare only between sites with like neighbours, and to about 0.03 electron. A positive imbalance makes Vzz more positive, but uneven p orbitals, which aren't counted, often outweigh it.", "The isomer shift is against a source in Pt, from the density at the nucleus by a straight line that is fitted to the measured shifts of 12 sites. It misses those by nearly a fifth of their range, so the shift isn't given as a value."]}, "run_times": {"this_property": ["r²SCAN single point with electric field gradients (4 atoms, 13,824 k-points): 2.8 min on 4 vCPUs (Intel Xeon).", "r²SCAN single point with electric field gradients on a coarser k-mesh as a check (4 atoms, 5,202 k-points): 27 s on 4 vCPUs (Intel Xeon).", "r²SCAN single point (4 atoms, 3,072 k-points): 17 s on 4 vCPUs (AMD EPYC).", "Together these used 14 vCPU-minutes."]}}